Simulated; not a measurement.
{"formula": "TlMnInF6", "space_group": "P-31c", "property": "relaxed structure and formation energy", "method": {"name": "r²SCAN+U (U = 1.7 eV on Mn)", "program": "our DFT code", "known_error": "On oxides and halides with a U in our tests, it missed measured formation enthalpies by 0.03 eV per atom and volumes by 1% on average. Its competing phases and elements may have used any of our builds. Put on one zero, their energies agreed within 0.13 meV per atom in nine of ten, but about one magnetic run in fifty ended in another state."}, "notes": ["A learned potential took the relaxation's first steps, and DFT finished it. No distortion of lower symmetry was looked for, except any that an order of spins or orbitals brings, so the crystal may be unstable against one.", "The values with spin–orbit coupling rest on a further run, with no atom moved and the spins started along c. All the others leave it out. In our tests on six compounds, our DFT code and VASP differed by 0.01 eV per atom on average in the coupling's effect on the formation energy.", "The hull is built from a list of measured and predicted phases of these elements, in the same method. Most of those were relaxed by a learned potential and then loosely by DFT, which in a few left the potential's cell as it was.", "The energies of the metals with a U, and of O₂, F₂ and Cl₂, each have a shift that is fitted to measured formation enthalpies.", "In our tests on fluorides of Cr and Co, the method favoured the metal's higher valence by about 0.2 eV per metal atom, which bears on the energy above the hull.", "The formation energy is relative to hcp Tl, Mn's fitted energy, tetragonal In and F₂'s fitted energy.", "Our list of phases has no other structure of this formula, so none was compared.", "In our tests on five chlorides and bromides, the gap in r²SCAN with a U was up to 1.5 eV too narrow. We have tested no fluoride, whose gap may be several eV too narrow.", "r²SCAN+U can choose the wrong magnetic order, or give one to a crystal that really has none."], "caution": "Some of these results are doubtful; see the notes after them.", "structure": {"cell": {"a": 5.7, "c": 11.592}, "sites": [["Tl", "2b", 0, 0, 0], ["Mn", "2c", "1/3", "2/3", 0.25], ["In", "2d", "2/3", "1/3", 0.25], ["F", "12i", 0.0055, 0.3832, 0.6525]], "relaxed_in": "r²SCAN+U (U = 1.7 eV on Mn)", "before_relaxation": {"source": "a calculated one from the Alexandria database", "space_group": "P-31c", "cell": {"a": 5.792, "c": 11.68}, "sites": [["Tl", "2b", 0, 0, 0], ["Mn", "2c", "1/3", "2/3", 0.25], ["In", "2d", "2/3", "1/3", 0.25], ["F", "12i", 0.0051, 0.383, 0.6521]]}}, "values": {"formation_energy_eV_per_atom": -2.663, "energy_above_hull_meV_per_atom": 36, "band_gap_eV": 3.19, "gap_is_direct": false, "least_direct_gap_eV": 3.33, "density_g_per_cm3": 4.97, "volume_Å3_per_atom": 18.12, "magnetic_order": "ferromagnetic", "kind_of_order_is_decided_in_this_method": false, "net_moment_μB_per_formula_unit": 5.0, "formation_energy_with_spin_orbit_eV_per_atom": -2.639, "band_gap_with_spin_orbit_eV": 3.13, "dimensions_of_bonding": 3, "is_polar": false, "nearest_neighbours_Å": {"In–F": 2.09, "Mn–F": 2.13, "Tl–F": 2.8}, "neighbours": {"Tl": "6 F at 2.80 Å [TlF₆ octahedron, angles 84 to 96°]", "Mn": "6 F at 2.13 Å [MnF₆ octahedron, angles 77 to 96°]", "In": "6 F at 2.09 Å [InF₆ octahedron, angles 78 to 96°]", "F": "1 In at 2.09 Å, 1 Mn at 2.13 Å (In–F–Mn 103°) and 1 Tl at 2.80 Å"}, "shortest_distances_of_other_pairs_Å": {"Mn–In": 3.29}, "lowest_mixture_of_other_formulas": [{"formula": "TlIn2F7", "space_group": "Cmmm", "share_of_atoms": 0.556, "formation_energy_eV_per_atom": -2.681, "structure_is_from": "Alexandria"}, {"formula": "TlMnF3", "space_group": "Pm-3m", "share_of_atoms": 0.278, "formation_energy_eV_per_atom": -2.581, "structure_is_from": "the Materials Project"}, {"formula": "MnF2", "space_group": "P4_2/mnm", "share_of_atoms": 0.167, "formation_energy_eV_per_atom": -2.953, "structure_is_from": "the Materials Project"}], "energy_above_that_mixture_meV_per_atom": 36}, "notes_on_the_results": {"notes": ["The lowest orders that were compared lie within 1 meV per magnetic atom of each other, so in this method the crystal would order only below about 10 K, if at all, unless other pairs of spins couple more strongly.", "Through its 6 F, Tl shares corners with 6 Mn and 6 In. Through its 6 F, Mn shares edges with 3 In, and corners with 6 Tl. Through its 6 F, In shares edges with 3 Mn, and corners with 6 Tl.", "The magnetic order is undecided, since the lowest states are too close to rank with confidence.", "The gap depends on the order: in r²SCAN+U and on the same k-points, another state, with opposed spins and no net moment, has a gap that is 0.14 eV wider.", "Occupations of the d shells' natural orbitals, out of 1 for each spin, with U = 1.7 eV on Mn: Mn, majority 1.00 × 3, 0.99 × 2 and minority 0.07 × 2, 0.02 × 3.", "The band gap is indirect, from a point near k = (0.66, −0.32, 0.41) to Γ. Both edges of the gap belong to the majority spin. The least direct gap within one spin lies at Γ. Here k is in the reciprocal axes of the conventional cell."]}, "run_times": {"relaxation_and_ground_state": ["The learned potential PET-OMat, first guess at the structure, which DFT may not use (18 atoms): 12 s on 4 vCPUs (Intel Xeon).", "Our DFT code, r²SCAN+U single point, 3 runs (18 atoms, 32 k-points, spin-polarised): from 17 s (light settings) to 23 s on 4 vCPUs (Intel Xeon), summing to 60 s.", "Our DFT code, r²SCAN+U single point, 4 runs (36 atoms, 16 k-points, spin-polarised, light settings): 10 to 25 s each on 16 vCPUs (Intel Xeon), summing to 74 s.", "Our DFT code, r²SCAN+U relaxation, 3 runs (18 atoms, spin-polarised): from 11 s to 16 s (both of those: 150 k-points, 2 steps) on 16 vCPUs, summing to 42 s.", "Our DFT code, r²SCAN+U single point with band energies, 4 runs (18 atoms, spin-polarised): from 8 s (150 k-points, bands at 36 k-points) to 19 s (150 k-points, bands at 21 k-points) on 16 vCPUs, summing to 54 s.", "Our DFT code, r²SCAN+U+SOC single point with band energies (18 atoms, 32 k-points, bands at 14 k-points): 31 s on 16 vCPUs (Intel Xeon).", "Together these used 58 vCPU-minutes."]}}